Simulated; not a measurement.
{"formula": "BaMnAgP", "space_group": "P4/nmm", "property": "electric field gradients and quadrupole couplings", "method": {"name": "r²SCAN", "program": "dft", "known_error": "In our tests on 74 crystals, none a known magnet or with a U, 83 quadrupole couplings lay typically 10% from the measured ones, but small ones can be far off, and in four salts with nearly degenerate d orbitals Fe's Mössbauer splittings were mostly 1.6 to 3 times too large."}, "notes": ["The gradients are for atoms at rest. Vzz is the tensor's principal value of largest size. A coupling is the size of eQVzz/h, for the isotope's tabulated quadrupole moment Q (Stone, IAEA, INDC(NDS)-0833, 2021).", "The gradients are those of the magnetic state, whose order, uneven filling of the orbitals or slight distortion can give a site a gradient or an asymmetry that the structure's symmetry forbids. Where it makes a site's atoms differ, the largest is given. An NQR line leaves out the hyperfine field of that order, which would split it.", "The remaining notes are on the crystal's structure and ground state.", "r²SCAN can give a metal moments that are too large, or that the real one lacks, and can choose the wrong order."], "caution": "Some of these results are doubtful; see the notes after them.", "structure": {"origin_choice": 2, "cell": {"a": 4.009, "c": 11.89}, "sites": [["Ba", "2c", 0.25, 0.25, 0.2607], ["Mn", "2a", 0.75, 0.25, 0], ["Ag", "2b", 0.75, 0.25, 0.5], ["P", "2c", 0.25, 0.25, 0.8828]], "relaxed_in": "r²SCAN", "starting_structure": "a calculated one from the Alexandria database"}, "values": {"sites": {"Ba": {"Vzz_1e21_V_per_m2": -9.31, "asymmetry": 0.0, "isotope": "137Ba", "quadrupole_coupling_size_MHz": 53.1, "highest_NQR_line_MHz": 26.6}, "Mn": {"Vzz_1e21_V_per_m2": 1.63, "asymmetry": 0.0, "Vzz_axis": "along c", "isotope": "55Mn", "quadrupole_coupling_size_MHz": 13.0, "highest_NQR_line_MHz": 3.91}, "Ag": {"Vzz_1e21_V_per_m2": 14.2, "asymmetry": 0.0}, "P": {"Vzz_1e21_V_per_m2": -0.44, "asymmetry": 0.0}}}, "ground_state": {"method": "r²SCAN", "program": "dft", "energy_above_hull_meV_per_atom": 70, "magnetic_order": "antiferromagnetic"}, "notes_on_the_results": {"notes": ["By Löwdin's projections, Mn's d orbitals hold 5.60 electrons, and dxy + dx²−y² − (dxz + dyz)/2 − dz² is +0.01, with z along the axis of Vzz. These counts move charge from anions to cations, so they compare only between sites with like neighbours, and to about 0.03 electron. A positive imbalance makes Vzz more positive, but uneven p orbitals, which aren't counted, often outweigh it.", "At Ba, Ag and P, a coarser mesh of k-points may change the gradient by up to a quarter, or by 0.04 × 10²¹ V/m² where it is small."]}, "run_times": {"this_property": ["r²SCAN single point with electric field gradients, 2 runs (8 atoms, spin-polarised): 41 s (968 k-points) and 70 s (2,000 k-points) on 16 vCPUs (AMD EPYC).", "r²SCAN single point (8 atoms, 484 k-points, spin-polarised): 1.8 min on 4 vCPUs (AMD EPYC).", "Together these used 37 vCPU-minutes."]}}